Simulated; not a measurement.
{"series": "Guests making the same hops into vacancies of amorphous Ni₅₀Ta₅₀, in which only the guest changes", "guest": "K", "host": "amorphous Ni₅₀Ta₅₀", "what": "One K atom on a site of Ni or Ta, hopping into a vacancy of that site's element beside it. A real glass needn't diffuse by vacancies, which can close up, above all when it's warm.", "method": "Plane-wave PAW DFT in our DFT code, in neutral cells at the host's own lattice, with a Gaussian smearing of 0.1 eV and no vibrational terms. r²SCAN relaxed the atoms to about 0.025 eV/Å, and ran climbing-image elastic bands to 0.06, at the one k-point (¼, ¼, ¼) and without the program's default test that a top has only one unstable direction. Its energies are single points with a search for lower electronic states, on a shifted 2×2×2 mesh, with a smooth cutoff centred on 510 eV, and are extrapolated to no smearing. PBEsol and RPBE have the same structures, scaled to the host's volume in that functional, with no relaxation or search of their own, so a very low barrier can come out negative. They start from r²SCAN's state, or for a foreign guest from V to Ni afresh, with a moment on it.", "search": "The learned potential PET-MAD-S 1.6 tried 96 random vacancies, each with up to three of its nearest like atoms. 76 stayed open at both ends of a hop with a barrier, and each took its easiest such hop. r²SCAN ran 12 of them for the host's own atom, and these are among those that it confirmed. So they aren't a fair sample of all its sites, and probably favour that atom over a guest. A guest starts from that atom's band. The potential also relaxed three bowed paths for it, and r²SCAN ran the lowest that went another way, if that was about as low. Other neighbours' hops, and the vacancy's way back round the guest, weren't tried.", "definitions": "The substitution energy is that of exchanging a host atom for the guest, with both elements as reservoirs. It and the binding count from any lower state to which the host relaxed once its atom was put back (host_settled_by_eV). A vacancy's formation energy is against its own element too. The binding is positive where the guest makes the vacancy cheaper to form. The barrier is the path's top over its start. The activation over the host's own atom is the guest's barrier, less that atom's on the same hop and less the binding. An element's reference is its crystal, relaxed in each functional: body-centred cubic K; face-centred cubic Ni (μB an atom: 0.7 in r²SCAN, 0.6 in PBEsol, 0.7 in RPBE); body-centred cubic Ta. A rate is (kT/h) exp(−barrier/kT), with that prefactor assumed, for a guest that is already at the start. It ignores the hop back, and so is no rate of diffusion. Neighbours lie within 0.45 Å of the sum of the two covalent radii. Charges and volumes are Bader's, and are null where the program warned of unstable basins at or beside the guest, and for Be, whose charges proved erratic. Moments are Hirshfeld's, and in a host that is otherwise no magnet a small one on the cell alone may be an artefact. atoms_near lists those within 3.6 Å of the guest, by their x, y and z from it in Å. band is at the one k-point, and gives each image's distance of the guest from its start in Å, and its energy in eV. Of the other bands, an unfinished one was usually stopped as too high, so its top is no saddle, and one to no well ends under 0.05 eV below its top. band's_warnings are the program's own codes. estimated_change_at_a_relaxed_volume_eV comes from the pressures and the bulk modulus, and isn't included in any value.", "lab_check": "This missed its check. In 14 cases in glasses of metals alone, changes between guests in the main method's mean activation over the host's own atom were set against those in measured activation energies of diffusion (Hahn et al., 1987; Dörner and Mehrer, 1991; Sharma et al., 1994; Faupel et al., 2003). They were off by a mean of 0.28 eV, or 99% of their measured size, and 3 of the 6 over 0.3 eV had the right sign. No barrier, binding, substitution energy or vacancy's energy was checked by itself.", "known_errors": "Sites differ, and one guest's barriers in one host scatter by a median 60% of their mean. A missed path leaves a barrier too high. Twice as many bowed paths from another seed moved 48 barriers by a mean of 0.000 eV (0.0% of their mean size). Going from the one k-point to the mesh moved 1309 barriers of voids and vacancies by a mean of 0.05 eV (5% of their mean size), and a 3×3×3 mesh then moved 16 voids' barriers by a mean of 0.02 eV (1% of their mean size). VASP's r²SCAN, on the same structures, differed from 23 barriers by a mean of 0.005 eV (0.5% of their mean size). The test of a top's order left 13 voids' barriers unchanged, 12 of them in metallic glasses. Three more, in trial cells of nitrides, gave no comparison, as the repeat found a lower start. No larger cell was tried.", "the_host": {"cells": "3 periodic cells with no surface, chosen from four or five for a low energy and no strong Bragg peak, though so small a cell can be partly ordered or demixed. Learned potentials quenched them from the melt (NEP89, under 1 GPa, at about 2 and 8 K/ps). The learned PET-MAD-S 1.6 annealed each briefly and kept whichever of 450 or more local disturbances, swaps of unlike atoms among them, lowered it, and r²SCAN relaxed it to about zero stress. Such a glass can still settle further, and a deposited film can be more porous, less pure or crystalline.", "atoms_in_a_cell": {"Ni": 50, "Ta": 50}, "in_r²SCAN_without_spin": {"density_g_cm3": 13.91, "one_cell's_rough_bulk_modulus_GPa": 230, "states_at_the_Fermi_level_per_eV_and_atom": 0.83, "mean_Bader_charges_e": {"Ni": -0.81, "Ta": 0.81}}}, "over_the_hops": {"on_Ni_sites": {"substitution_energy_eV": {"count": 2, "mean": {"r²SCAN": 6.4, "PBEsol": 6.19, "RPBE": 6.35}, "r²SCAN's_range": [5.48, 7.32], "r²SCAN's_standard_error": 0.92, "methods'_agreement_beyond_0.05_eV": {"on_each_member's_sign": {"agree": 2, "disagree": 0}, "on_each_pair's_order": {"agree": 1, "disagree": 0}}}, "binding_to_the_vacancy_eV": {"count": 1, "mean": {"r²SCAN": 0.19, "PBEsol": 0.12, "RPBE": 0.14}, "methods'_agreement_beyond_0.05_eV": {"on_each_member's_sign": {"agree": 1, "disagree": 0}}}, "barrier_eV": null, "activation_over_the_host's_own_atom_eV": null}, "on_Ta_sites": {"substitution_energy_eV": {"count": 2, "mean": {"r²SCAN": 5.62, "PBEsol": 5.37, "RPBE": 5.6}, "r²SCAN's_range": [5.48, 5.75], "r²SCAN's_standard_error": 0.14, "methods'_agreement_beyond_0.05_eV": {"on_each_member's_sign": {"agree": 2, "disagree": 0}, "on_each_pair's_order": {"agree": 1, "disagree": 0}}}, "binding_to_the_vacancy_eV": null, "barrier_eV": null, "activation_over_the_host's_own_atom_eV": null}}, "hops": [{"hop": 1, "cell": 1, "between_sites_of": "Ni", "no_barrier": "From both sites the guest relaxed to within 1 Å of one place, so it makes no hop between them.", "no_binding": "The guest's places with and without the vacancy are 1.7 Å apart, so the difference between two sites might count as binding.", "doubts": ["At the start, the guest lies over 1 Å from its place in the hop of the host's own atom."], "substitution_energy_eV": {"r²SCAN": 7.32, "PBEsol": 7.06, "RPBE": 7.27}, "barrier_of_the_host's_own_atom_eV": {"r²SCAN": 0.93, "PBEsol": 0.86, "RPBE": 0.83}, "vacancy's_formation_energy_with_no_guest_eV": {"r²SCAN": 1.58, "PBEsol": 1.68, "RPBE": 1.55}, "in_r²SCAN": {"with_no_vacancy": {"distance_from_the_site_Å": 0.7, "neighbours": {"Ni": {"count": 5, "shortest_Å": 2.57, "mean_Å": 3.02}, "Ta": {"count": 10, "shortest_Å": 2.53, "mean_Å": 3.13}}, "charge_e": 0.38, "volume_Å³": 12.9, "moment_μB": 0.0}, "at_the_start": {"neighbours": {"Ni": {"count": 3, "shortest_Å": 3.13, "mean_Å": 3.3}, "Ta": {"count": 12, "shortest_Å": 2.84, "mean_Å": 3.28}}, "charge_e": 0.49, "volume_Å³": 14.8, "moment_μB": 0.0, "atoms_near": "Ta 0.70 -2.30 1.51; Ta -1.47 2.28 0.88; Ta 1.10 1.03 -2.43; Ta -1.78 -0.01 2.42; Ta 2.18 -1.68 -1.29; Ni -1.30 2.08 -1.94; Ta -2.91 -0.36 -1.35; Ta 3.13 1.02 -0.14; Ni 0.17 1.63 2.96; Ni 0.40 -3.28 -0.73; Ta -2.17 -2.70 0.14; Ta -1.04 -2.24 -2.53; Ta 1.68 2.93 1.07"}}}, {"hop": 2, "cell": 1, "between_sites_of": "Ni", "no_barrier": "From both sites the guest relaxed to within 1 Å of one place, so it makes no hop between them.", "doubts": ["Some of these results are doubtful; see the notes after them."], "substitution_energy_eV": {"r²SCAN": 5.48, "PBEsol": 5.33, "RPBE": 5.42}, "binding_to_the_vacancy_eV": {"r²SCAN": 0.19, "PBEsol": 0.12, "RPBE": 0.14}, "barrier_of_the_host's_own_atom_eV": {"r²SCAN": 2.12, "PBEsol": 2.13, "RPBE": 1.87}, "vacancy's_formation_energy_with_no_guest_eV": {"r²SCAN": 0.81, "PBEsol": 0.81, "RPBE": 0.8}, "in_r²SCAN": {"with_no_vacancy": {"distance_from_the_site_Å": 1.0, "neighbours": {"Ni": {"count": 9, "shortest_Å": 2.57, "mean_Å": 3.07}, "Ta": {"count": 10, "shortest_Å": 2.85, "mean_Å": 3.42}}, "charge_e": 0.54, "volume_Å³": 13.9, "moment_μB": 0.0}, "at_the_start": {"neighbours": {"Ni": {"count": 9, "shortest_Å": 2.7, "mean_Å": 3.16}, "Ta": {"count": 9, "shortest_Å": 2.86, "mean_Å": 3.31}}, "charge_e": 0.54, "volume_Å³": 14.3, "moment_μB": 0.0, "atoms_near": "Ni -0.06 -2.27 -1.45; Ni 2.54 0.88 -0.81; Ta 0.53 1.72 -2.22; Ta 1.37 -1.76 1.82; Ni -2.00 2.13 -0.45; Ni -2.77 0.35 0.97; Ta -1.12 1.97 2.15; Ni -2.12 0.64 -2.31; Ta -1.66 -1.59 2.26; Ta 1.74 2.06 1.79; Ta -2.50 -1.97 -0.73; Ni -0.56 -3.18 0.87; Ni 3.03 -1.41 -0.43; Ni 3.04 -0.03 1.56"}}, "notes_on_the_results": {"doubts": ["At the start, a host atom lies over 1 Å from its place in the hop of the host's own atom."]}}, {"hop": 3, "cell": 2, "between_sites_of": "Ta", "no_barrier": "From both sites the guest relaxed to within 1 Å of one place, so it makes no hop between them.", "no_binding": "The guest's places with and without the vacancy are 1.5 Å apart, so the difference between two sites might count as binding.", "substitution_energy_eV": {"r²SCAN": 5.75, "PBEsol": 5.48, "RPBE": 5.75}, "barrier_of_the_host's_own_atom_eV": {"r²SCAN": 0.25, "PBEsol": 0.17, "RPBE": 0.26}, "vacancy's_formation_energy_with_no_guest_eV": {"r²SCAN": 1.51, "PBEsol": 1.63, "RPBE": 1.46}, "in_r²SCAN": {"with_no_vacancy": {"distance_from_the_site_Å": 0.2, "neighbours": {"Ni": {"count": 5, "shortest_Å": 2.61, "mean_Å": 2.93}, "Ta": {"count": 10, "shortest_Å": 2.7, "mean_Å": 3.1}}, "charge_e": 0.41, "volume_Å³": 12.8, "moment_μB": 0.0}, "at_the_start": {"neighbours": {"Ni": {"count": 9, "shortest_Å": 2.72, "mean_Å": 3.2}, "Ta": {"count": 10, "shortest_Å": 2.83, "mean_Å": 3.4}}, "charge_e": 0.56, "volume_Å³": 14.5, "moment_μB": 0.0, "atoms_near": "Ni -2.38 1.32 0.01; Ni 2.04 1.74 0.75; Ta -0.38 2.62 0.98; Ta 0.88 -2.48 -1.12; Ni -1.37 -2.34 0.98; Ta 2.81 -0.78 0.83; Ta -2.09 -1.65 -1.53; Ni -1.80 0.55 -2.58; Ni -1.11 2.67 -1.49; Ni 1.98 -0.36 -2.57; Ni -0.11 -1.08 -3.28; Ni 3.24 0.85 -1.18; Ta 0.95 -2.43 2.46"}}}, {"hop": 4, "cell": 3, "between_sites_of": "Ta", "no_barrier": "From both sites the guest relaxed to within 1 Å of one place, so it makes no hop between them.", "no_binding": "The guest's places with and without the vacancy are 2.0 Å apart, so the difference between two sites would count as binding.", "doubts": ["At the start, the guest lies over 1 Å from its place in the hop of the host's own atom."], "substitution_energy_eV": {"r²SCAN": 5.48, "PBEsol": 5.26, "RPBE": 5.46}, "barrier_of_the_host's_own_atom_eV": {"r²SCAN": 0.15, "PBEsol": 0.1, "RPBE": 0.17}, "vacancy's_formation_energy_with_no_guest_eV": {"r²SCAN": 2.99, "PBEsol": 3.06, "RPBE": 2.75}, "in_r²SCAN": {"with_no_vacancy": {"distance_from_the_site_Å": 0.1, "neighbours": {"Ni": {"count": 8, "shortest_Å": 2.57, "mean_Å": 3.01}, "Ta": {"count": 9, "shortest_Å": 2.85, "mean_Å": 3.17}}, "charge_e": 0.46, "volume_Å³": 12.9, "moment_μB": 0.0}, "at_the_start": {"neighbours": {"Ni": {"count": 10, "shortest_Å": 2.7, "mean_Å": 3.01}, "Ta": {"count": 8, "shortest_Å": 2.99, "mean_Å": 3.53}}, "charge_e": 0.6, "volume_Å³": 14.6, "moment_μB": 0.0, "atoms_near": "Ni -1.64 0.72 -2.01; Ni -0.51 1.44 2.26; Ni -1.19 2.48 -0.07; Ni 0.82 -2.71 -0.68; Ni 1.51 2.23 1.14; Ta 0.24 -2.23 1.98; Ta -1.08 -1.67 -2.29; Ni 2.48 -1.51 1.03; Ni -1.55 -2.74 0.01; Ni 2.30 1.65 -1.38; Ta 1.83 0.16 2.77; Ni 1.05 -0.07 -3.18; Ni -3.07 -0.93 -1.01; Ta 0.25 2.46 -2.31"}}}], "run_times": ["r²SCAN relaxations and elastic bands in our DFT code, for a hop into a vacancy, 7 runs (99 atoms): 17 to 48 s each on one H100.", "searches for lower electronic states, and single points in r²SCAN, PBEsol and RPBE, in our DFT code, 6 runs (99 to 100 atoms): 58 to 183 s each on one H200.", "a search for paths on the learned potential PET-MAD-S 1.6, 4 runs (99 atoms): 43 to 120 s each on 4 vCPUs (AMD EPYC).", "searches for lower electronic states, and single points in r²SCAN, PBEsol and RPBE, in our DFT code, 9 runs (99 to 100 atoms): 56 to 80 s each on one H100.", "r²SCAN relaxations in our DFT code, of a guest on the host's site, 4 runs (100 atoms): 311 to 695 s each on 8 vCPUs (AMD EPYC 9755, Intel Xeon 6975P-C).", "r²SCAN relaxations and elastic bands in our DFT code, for a hop into a vacancy (99 atoms): 27 s on one H200.", "r²SCAN relaxation of an element's crystal in our DFT code, 3 runs (1 atoms): 7 to 11 s each on 8 vCPUs (AMD EPYC).", "PBEsol relaxation of an element's crystal in our DFT code, 3 runs (1 atoms): 7 to 8 s each on 8 vCPUs (AMD EPYC).", "RPBE relaxation of an element's crystal in our DFT code, 3 runs (1 atoms): 8 to 9 s each on 8 vCPUs (AMD EPYC)."]}